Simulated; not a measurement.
{"formula": "Ni2CoSi", "space_group": "P2_1/m", "property": "electric field gradients and quadrupole couplings", "method": {"name": "r²SCAN", "program": "our DFT code", "known_error": "In our tests on 74 crystals, none a known magnet or with a U, 83 quadrupole couplings lay typically 10% from the measured ones, but small ones can be far off, and in four salts with nearly degenerate d orbitals Fe's Mössbauer splittings were mostly 1.6 to 3 times too large."}, "notes": ["The gradients are for atoms at rest. Vzz is the tensor's principal value of largest size. A coupling is the size of eQVzz/h, for the isotope's tabulated quadrupole moment Q (Stone, IAEA, INDC(NDS)-0833, 2021). A site's number counts its element's sites in the structure's order.", "The gradients are those of the magnetic state, whose order, uneven filling of the orbitals or slight distortion can give a site a gradient or an asymmetry that the structure's symmetry forbids. Where it makes a site's atoms differ, the largest is given. An NQR line leaves out the hyperfine field of that order, which would split it.", "The remaining notes are on the crystal's structure and ground state.", "r²SCAN puts the magnetic metals Cr, Fe and Co too low in energy beside many of their compounds, so one that has been made can seem unstable, most of all where that element is among its competing phases.", "A non-collinear magnetic order, of which none was calculated, may be lower.", "r²SCAN can give a metal moments that are too large, or that the real one lacks, and can choose the wrong order."], "caution": "Some of these results are doubtful; see the notes after them.", "values": {"sites": {"Ni1": {"Vzz_1e21_V_per_m2": -2.97, "asymmetry": 0.83, "isotope": "61Ni", "quadrupole_coupling_size_MHz": 11.6, "highest_NQR_line_MHz": 6.45}, "Ni2": {"Vzz_1e21_V_per_m2": -1.13, "asymmetry": 0.38, "isotope": "61Ni", "quadrupole_coupling_size_MHz": 4.42, "highest_NQR_line_MHz": 2.27}, "Co": {"Vzz_1e21_V_per_m2": 2.71, "asymmetry": 0.23, "Vzz_axis": "towards a neighbouring Si", "isotope": "59Co", "quadrupole_coupling_size_MHz": 27.5, "highest_NQR_line_MHz": 5.86}, "Si": {"Vzz_1e21_V_per_m2": 2.7, "asymmetry": 0.96}}}, "structure": {"cell": {"a": 4.864, "b": 3.659, "c": 4.877, "beta": 101.93}, "sites": [["Ni", "2e", 0.1007, 0.25, 0.3309], ["Ni", "2e", 0.6111, 0.25, 0.3866], ["Co", "2e", 0.6715, 0.25, 0.8956], ["Si", "2e", 0.1779, 0.25, 0.8244]], "relaxed_in": "r²SCAN", "starting_structure": "a calculated one from the Alexandria database"}, "ground_state": {"method": "r²SCAN", "program": "our DFT code", "energy_above_hull_meV_per_atom": 108, "magnetic_order": "ferromagnetic", "kind_of_order_is_decided_in_this_method": false}, "notes_on_the_results": {"notes": ["By Löwdin's projections, Co's d orbitals hold 7.91 electrons, and dxy + dx²−y² − (dxz + dyz)/2 − dz² is +0.03, with z along the axis of Vzz. These counts move charge from anions to cations, so they compare only between sites with like neighbours, and to about 0.03 electron. A positive imbalance makes Vzz more positive, but uneven p orbitals, which aren't counted, often outweigh it.", "The gradient at Ni1 and Ni2 is less sure than the known error says. In our repeats of gradients over 0.3 × 10²¹ V/m² that passed our other checks, our DFT code's and VASP's sizes differed by over a quarter at 17 of 48 sites of Ni and 12 of 44 of Ir, against 4% of all others.", "At Ni1, Ni2 and Si, a coarser mesh of k-points may change the gradient by up to a quarter, or by 0.04 × 10²¹ V/m² where it is small.", "Where the asymmetry is near 1, Vzz's sign and axis say little.", "The remaining notes are on the crystal's structure and ground state.", "Another structure of this formula, one from Alexandria in space group P4/mmm, lies 38 meV per atom below the crystal.", "The magnetic order is undecided, since the lowest states are too close to rank with confidence."]}, "run_times": {"this_property": ["Our DFT code, r²SCAN single point with electric field gradients, 2 runs (8 atoms, spin-polarised): 3.0 min (2,178 k-points) and 3.1 min (4,704 k-points) on 16 vCPUs.", "Our DFT code, r²SCAN single point (8 atoms, 1,024 k-points, spin-polarised): 77 s on 16 vCPUs (Intel Xeon).", "Together these used 2.0 vCPU-hours."]}}